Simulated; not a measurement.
{"formula": "PuTa6Cl18", "space_group": "R-3", "property": "relaxed structure and formation energy", "method": {"name": "r²SCAN+U (U = 1 eV on Pu)", "program": "dft", "known_error": "On 18 oxides and halides of Np and Pu in our tests, each left out of the fit of its elements' energies, it missed measured formation enthalpies by 0.04 eV per atom on average, but, partly against estimated enthalpies, it put some halides 0.05 to 0.27 too low."}, "notes": ["A learned potential took the relaxation's first steps, and DFT finished it. No distortion of lower symmetry was looked for, except any that an order of spins or orbitals brings, so the crystal may be unstable against one.", "The values with spin–orbit coupling rest on a further run, with no atom moved and the spins started along c. All the others leave it out.", "The hull is built from a list of measured and predicted phases of these elements, in the same method. Most of those were relaxed by a learned potential and then loosely by DFT, which in a few left the potential's cell as it was.", "The energies of the metals with a U, and of O₂, F₂ and Cl₂, each have a shift that is fitted to measured formation enthalpies.", "The density takes Pu's mass number as 244.", "A label such as Cl1 counts that element's sites, in the structure's order.", "The formation energy is relative to Pu's fitted energy, bcc Ta and Cl₂'s fitted energy.", "Our list of phases has no other structure of this formula, so none was compared.", "The moments on plutonium are the spins alone, without the orbital moment, which opposes the spin and is usually as large or larger. The real moments on plutonium, and their order, may be quite different, or they may vanish. With five 5f electrons plutonium's real moment is about 1 μB at most, and with six it is zero, so a larger spin here doesn't mean a larger real moment.", "Plutonium has no stable isotope, so this crystal is radioactive.", "The formation energy isn't corrected for spin–orbit coupling.", "In our tests on NpO₂ and PuO₂, the gap in r²SCAN+U was 0.9 to 1.4 eV too narrow (against the measured gaps in McCleskey et al., J. Appl. Phys. 113, 013515, 2013).", "r²SCAN+U can choose the wrong magnetic order, or give one to a crystal that really has none."], "caution": "Some of these results are doubtful; see the notes after them.", "values": {"formation_energy_eV_per_atom": -1.681, "energy_above_hull_meV_per_atom": 0, "band_gap_eV": 0.25, "gap_is_direct": false, "least_direct_gap_eV": 0.78, "density_g_per_cm3": 4.91, "volume_Å3_per_atom": 26.59, "magnetic_order": "ferromagnetic", "kind_of_order_is_decided_in_this_method": false, "net_moment_μB_per_formula_unit": 4.0, "band_gap_with_spin_orbit_eV": 0.24, "dimensions_of_bonding": 3, "is_polar": false, "nearest_neighbours_Å": {"Ta–Cl": 2.44, "Pu–Cl": 2.74}, "neighbours": {"Pu": "6 Cl at 2.74 Å [PuCl₆ octahedron]", "Ta": "5 Cl (3 at 2.44, 1 at 2.45 and 1 at 2.63 Å) and 4 Ta at 2.91 Å", "Cl1": "1 Ta at 2.63 Å and 1 Pu at 2.74 Å", "Cl2": "2 Ta at 2.44 Å (73° apart)", "Cl3": "2 Ta at 2.44 and 2.45 Å (73° apart)"}, "lowest_mixture_of_other_formulas": [{"formula": "Ta2Cl5", "space_group": "Ia-3d", "share_of_atoms": 0.84, "formation_energy_eV_per_atom": -1.528, "structure_is_from": "the Materials Project"}, {"formula": "PuCl3", "space_group": "P6_3/m", "share_of_atoms": 0.16, "formation_energy_eV_per_atom": -2.461, "structure_is_from": "the Materials Project"}], "energy_above_that_mixture_meV_per_atom": -3}, "structure": {"cell": {"a": 9.455, "c": 25.765}, "sites": [["Pu", "3a", 0, 0, 0], ["Ta", "18f", 0.041, 0.1946, 0.5462], ["Cl", "18f", 0.0205, 0.2455, 0.9381], ["Cl", "18f", 0.0479, 0.2286, 0.3917], ["Cl", "18f", 0.0583, 0.2572, 0.1671]], "relaxed_in": "r²SCAN+U (U = 1 eV on Pu)", "before_relaxation": {"source": "a guess, made by putting other elements into another crystal's structure, and relaxing or resizing it with learned potentials", "space_group": "R-3", "cell": {"a": 9.643, "c": 25.915}, "sites": [["Pu", "3a", 0, 0, 0], ["Ta", "18f", 0.0456, 0.1919, 0.5458], ["Cl", "18f", 0.0057, 0.2326, 0.9384], ["Cl", "18f", 0.0534, 0.2263, 0.3923], ["Cl", "18f", 0.0553, 0.2678, 0.167]]}}, "notes_on_the_results": {"notes": ["Another state ties with parallel spins, which are shown by convention.", "The lowest orders that were compared lie within 1 meV per magnetic atom of each other, so in this method the crystal would order only below about 10 K, if at all, unless other pairs of spins couple more strongly.", "Through its 6 Cl, Pu shares corners with 6 Ta. Through its 5 Cl, Ta shares corners with 1 Pu and 4 Ta (Ta–Cl–Ta 73°).", "The magnetic order is undecided, since the lowest states are too close to rank with confidence.", "An order of the f orbitals strains the crystal by up to 0.2% and shifts atoms by up to 0.01 Å, which is averaged out in the structure that is given.", "Occupations of the f shells' natural orbitals, out of 1 for each spin, with U = 1 eV on Pu: Pu, majority 1.00, 0.99 × 4, 0.07 × 2 and minority 0.04 × 2, 0.03, 0.02, 0.01 × 2, 0.00. These 5f orbitals are found without spin–orbit coupling, which would mix them, so the real states are combinations of them.", "The electrons with a U may settle in several states, and this is the lowest that a search found in this cell. The orbitals with a U have less symmetry than the starting structure, and the atoms were free to follow.", "The band gap runs from the top of the valence bands at the zone-boundary point k = (0, 0, 1.5) in the majority spin to the bottom of the conduction bands at Γ in the other. The least direct gap within one spin lies at the zone-boundary point k = (0, 0, 1.5). Here k is in the reciprocal axes of the conventional cell.", "Spin–orbit coupling changes the gap by at most a third, and on average narrows the direct gaps by under a third of the least one, so the bands are taken not to be inverted by it."]}, "run_times": {"relaxation_and_ground_state": ["The learned potential PET-OMat, first guess at the structure, which DFT may not use (25 atoms): 16 s on 4 vCPUs (AMD EPYC).", "r²SCAN+U single point, 4 runs (25 atoms, spin-polarised): from 2.4 min to 5.8 min (both of those: 16 k-points) on 4 vCPUs (Intel Xeon), summing to 14 min.", "r²SCAN+U single point, 18 runs (spin-polarised): from 39 s (25 atoms, 24 k-points, light settings) to 15 min (50 atoms, 32 k-points) on 16 vCPUs, summing to 63 min.", "r²SCAN+U search for the lowest filling of the orbitals, 3 runs (25 atoms, spin-polarised, light settings): from 4.3 min to 13 min (both of those: 8 k-points) on 4 vCPUs (Intel Xeon), summing to 28 min.", "r²SCAN+U relaxation, 5 runs (spin-polarised): from 5.5 min (25 atoms, 3×3×3 k-mesh, 9 steps) to 30 min (50 atoms, 32 k-points, 2 steps) on 16 vCPUs, summing to 65 min.", "r²SCAN+U single point with band energies, 4 runs (25 atoms, spin-polarised): from 2.9 min (3×3×3 k-mesh, bands at 17 k-points) to 7.1 min (4×4×4 k-mesh, bands at 154 k-points) on 16 vCPUs, summing to 19 min.", "r²SCAN+U+SOC single point with band energies (25 atoms, 3×3×3 k-mesh, bands at 17 k-points): 11 min on 16 vCPUs (AMD EPYC).", "r²SCAN+U+SOC single point with band energies (25 atoms, 3×3×3 k-mesh, with a search for the band edges over many further k-points): 85 min on 32 vCPUs (Intel Xeon).", "Together these used 90 vCPU-hours."]}}